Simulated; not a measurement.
{"formula": "OsP3O9", "space_group": "P-1", "property": "Mössbauer parameters", "of": {"nucleus": "189Os"}, "method": {"name": "r²SCAN", "program": "dft", "known_error": "These runs use the DFT code's usual PAW data, as the ground state did."}, "notes": ["The parameters are for atoms at rest. Velocities are for the γ ray of 36.2 keV. The coupling is eQVzz, for the ground level's tabulated quadrupole moment Q of +860 mb (Stone, IAEA, INDC(NDS)-0833, 2021). A site's number counts its element's sites in the structure's order.", "The hyperfine field rests on the calculated magnetic order, leaves out its orbital and dipolar parts, which can be as large, and isn't given as a value. It has hardly been tested at this nucleus, and may be several times off.", "The isomer shift is against a source of ¹⁸⁹Ir, from the density at the nucleus by a straight line that is fitted to the measured shifts of 5 sites. So few sites, none of them in an alloy, make the known error itself unsure, and three of them are complex ions, which we calculated in salts of our own choice. We haven't compared this nucleus's calculated couplings with measured ones.", "Spin–orbit coupling is left out, which can move the gradients at and beside Os. In our tests it moved some heavy elements' by next to nothing, and Bi's in Bi₂Se₃ by over half.", "The gradients are those of the magnetic state, whose order, uneven filling of the orbitals or slight distortion can give a site a gradient or an asymmetry that the structure's symmetry forbids.", "The gradient at Os depends on how its open d shell is filled, which spin–orbit coupling, left out here, can change. In our tests on four salts of Fe with nearly degenerate d orbitals, the splittings were mostly 1.6 to 3 times too large.", "The remaining notes are on the crystal's structure and ground state.", "The magnetic orders were compared without spin–orbit coupling, which is strong on Os, and can change which is lowest.", "r²SCAN can choose the wrong magnetic order, or give one to a crystal that really has none."], "caution": "The crystal's structure or ground state is in some doubt; see the notes after the results.", "structure": {"cell": {"a": 5.046, "b": 7.035, "c": 10.452, "alpha": 98.95, "beta": 92.19, "gamma": 91.89}, "sites": [["Os", "1a", 0, 0, 0], ["Os", "1g", 0, 0.5, 0.5], ["P", "2i", 0.2412, 0.3073, 0.2306], ["P", "2i", 0.4727, 0.0505, 0.8214], ["P", "2i", 0.4978, 0.3342, 0.6415], ["O", "2i", 0.0869, 0.2676, 0.1031], ["O", "2i", 0.0918, 0.2931, 0.35], ["O", "2i", 0.1828, 0.0781, 0.8436], ["O", "2i", 0.204, 0.3597, 0.627], ["O", "2i", 0.3348, 0.8727, 0.0697], ["O", "2i", 0.3406, 0.6652, 0.4748], ["O", "2i", 0.3827, 0.5134, 0.2381], ["O", "2i", 0.4614, 0.8621, 0.306], ["O", "2i", 0.4882, 0.1716, 0.2286]], "relaxed_in": "r²SCAN", "starting_structure": "a guess, made by putting other elements into another crystal's structure, and relaxing or resizing it with learned potentials"}, "values": {"sites": {"Os1": {"isomer_shift_mm_per_s": 2.56, "quadrupole_coupling_mm_per_s": -24.47, "Vzz_1e21_V_per_m2": -34.4, "asymmetry": 0.14, "Vzz_axis": "at 77° to its shortest bond (to O)", "contact_hyperfine_field_T": null}, "Os2": {"isomer_shift_mm_per_s": 2.66, "quadrupole_coupling_mm_per_s": -24.69, "Vzz_1e21_V_per_m2": -34.7, "asymmetry": 0.36, "Vzz_axis": "at 67° to its shortest bond (to O)", "contact_hyperfine_field_T": null}}, "mean_isomer_shift_mm_per_s": 2.61}, "ground_state": {"method": "r²SCAN", "program": "dft", "energy_above_hull_meV_per_atom": 18, "magnetic_order": "ferrimagnetic", "kind_of_order_is_decided_in_this_method": false}, "notes_on_the_results": {"notes": ["At Os1 the calculation gives a contact hyperfine field of size 48.0 T.", "At Os2 the calculation gives a contact hyperfine field of size 49.1 T.", "By Löwdin's projections in the DFT code, Os1's d orbitals hold 6.28 electrons, and dxy + dx²−y² − (dxz + dyz)/2 − dz² is −0.73, with z along the axis of Vzz; Os2's d orbitals hold 6.26 electrons, and dxy + dx²−y² − (dxz + dyz)/2 − dz² is −0.69, with z along the axis of Vzz. These counts move charge from anions to cations, so they compare only between sites with like neighbours, and to about 0.03 electron. A positive imbalance makes Vzz more positive, but uneven p orbitals, which aren't counted, often outweigh it.", "The remaining notes are on the crystal's structure and ground state.", "Its opposed Os moments are equal, as in an antiferromagnet, and it counts as ferrimagnetic only because no symmetry relates their sites.", "Without a U, the gap in r²SCAN of a compound with moments on an open d shell can be several times too narrow."]}, "run_times": {"this_property": ["r²SCAN single point with electric field gradients (26 atoms, 120 k-points, spin-polarised): 44 s on 16 vCPUs (Intel Xeon).", "r²SCAN single point (26 atoms, 120 k-points, spin-polarised): 2.6 min on 16 vCPUs (Intel Xeon).", "Together these used 53 vCPU-minutes."]}}